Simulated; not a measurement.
{"formula": "Ba6Pd2Au", "space_group": "C2/m", "property": "orbital make-up of the electronic states", "method": {"name": "r²SCAN+rVV10, with Löwdin's projections of the states", "program": "our DFT code", "known_error": "In our tests on 61 crystals, our DFT code and VASP agreed within 0.05 eV on a centre and 1 point on a share nine times in ten, but another choice of orbitals often changes a share by 10 to 60% of itself, and typically moves a centre by 0.1 eV, or by 0.3 for an early metal's d and 0.7 for a metal's p."}, "notes": ["Our DFT code projects the states on free atoms' orbitals, made orthogonal by Löwdin's method, and our own script averages over energy, so counts and shares are approximate.", "The values leave out spin–orbit coupling."], "caution": "Some of these results are doubtful; see the notes after them.", "structure": {"cell": {"a": 19.842, "b": 4.619, "c": 9.064, "beta": 101.12}, "sites": [["Ba", "4i", 0.1662, 0, 0.0972], ["Ba", "4i", 0.1706, 0, 0.5748], ["Ba", "4i", 0.4944, 0, 0.7482], ["Pd", "4i", 0.3334, 0, 0.6657], ["Au", "2a", 0, 0, 0]], "relaxed_in": "r²SCAN+rVV10", "starting_structure": "a calculated one from the Alexandria database"}, "values": {"filled_shells": null, "shares_at_the_fermi_level_percent": null}, "ground_state": {"method": "r²SCAN+rVV10", "program": "our DFT code", "energy_above_hull_meV_per_atom": 8, "magnetic_order": "ferromagnetic", "kind_of_order_is_decided_in_this_method": false}, "notes_on_the_results": {"notes": ["A run for this analysis departs from the ground state's: a moment differs by 0.59 μB. So one of the two isn't converged, or they are in different states. For that reason its figures, which follow, don't count as the crystal's values. Filled states per atom, of the shells that this analysis covers, with their centre, and in brackets their mean energies around the 10% and the 90% mark: Ba 5p, 6.0 electrons at −14.41 eV (−14.63 to −14.23); Pd 4d, 9.7 electrons at −3.03 eV (−3.22 to −2.91); Au 5d, 9.8 electrons at −5.03 eV (−5.10 to −4.95). Energies are from the Fermi level, and states are counted down to −12 eV, or −17 for Ba 5p. A shell may have gaps between its marks, and a little weight in a distant band can pull either one far out.", "A run for this analysis departs from the ground state's: a moment differs by 0.59 μB. So one of the two isn't converged, or they are in different states. For that reason its figures, which follow, don't count as the crystal's values. States at the Fermi level, per eV and per atom of each element: Ba 5d 0.775, Pd 4d 0.036 and Au 5d 0.020. So the states there are 71% Ba 5d, 1% Pd 4d and 27% in other orbitals. The d shell of Ba is wide enough to take in part of its neighbours' states, so its share can be too high. All the states, of both spins, per eV and atom: 0.724 at the Fermi level. Below it they average 0.522 over 0.3 eV and 0.503 over 1.5 eV, and above it 1.091 and 1.476. Within 1.5 eV of the Fermi level, and averaged over about 0.1 eV, that density is highest (2.27) at +1.20 eV. It is lowest (0.10) at the lower end of that range.", "The remaining notes are on the crystal's structure and ground state.", "The magnetic order is undecided, since no order with opposed spins was tried. DFT often gives a metal weak moments that the real one lacks, so this one's may not be real."]}, "run_times": {"this_property": ["Our DFT code, r²SCAN+rVV10 single point with density of states, 4 runs (9 atoms, 1,800-point k-mesh for the density of states, spin-polarised): from 6.3 min (256 k-points) to 11 min (864 k-points) on 16 vCPUs (AMD EPYC), summing to 32 min.", "Of these, the runs added for the analysis of the shells (methods run: r²SCAN+rVV10) used 4.7 vCPU-hours.", "Of these, the runs added for the analysis of the Fermi level (methods run: r²SCAN+rVV10) used 4.0 vCPU-hours.", "A calculation may also rest on runs that weren't added for it."]}}